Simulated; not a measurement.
{"formula": "V5Rh4Ir", "space_group": "P4/mmm", "property": "altermagnetism and spin splitting", "method": {"name": "r²SCAN", "program": "dft", "known_error": "Its classing of a given order agreed with a second analysis for all 137 antiferromagnets in our tests, so it is as sure as the calculated order and structure."}, "notes": ["The values leave out spin–orbit coupling."], "caution": "The crystal's structure or ground state is in some doubt; see the notes after the results.", "values": {"is_altermagnet": false, "largest_spin_moment_within_a_sphere_μB": 0.8}, "structure": {"cell": {"a": 2.734, "c": 18.082}, "sites": [["V", "1a", 0, 0, 0], ["V", "2g", 0, 0, 0.1997], ["V", "2g", 0, 0, 0.3998], ["Rh", "2h", 0.5, 0.5, 0.1006], ["Rh", "2h", 0.5, 0.5, 0.2983], ["Ir", "1d", 0.5, 0.5, 0.5]], "relaxed_in": "r²SCAN", "starting_structure": "a calculated one from the Alexandria database"}, "ground_state": {"method": "r²SCAN", "program": "dft", "energy_above_hull_meV_per_atom": 51, "magnetic_order": "antiferromagnetic", "kind_of_order_is_decided_in_this_method": false}, "notes_on_the_results": {"notes": ["In the calculated order, spins are parallel out to 6.11 Å, and opposed in all of the V2–V2 pairs at 7.22 Å and in half at 7.73 Å. An element's sites are numbered as they come in the structure. The real crystal's pattern can be another.", "It isn't an altermagnet, since an inversion takes one spin's atoms to the other's, which makes the two spins' bands the same at every k-point. None of the orders that were searched is one.", "The remaining notes are on the crystal's structure and ground state.", "The magnetic order is undecided, since the lowest states are too close to rank with confidence. DFT often gives a metal weak moments that the real one lacks, so this one's may not be real."]}}